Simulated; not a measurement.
{"formula": "BaZrO3", "space_group": "R-3c", "property": "point defect", "of": {"defect": "F on O's site"}, "method": {"name": "HSE06 supercell at one k-point, with the atoms held where r²SCAN left them after a search in PBEsol, and corrected for its size", "program": "VASP 6.6.1, with our DFT code for the band gap and the permittivities, and pydefect 0.10.1 for the correction"}, "notes": ["Charges from +1 to −1 were calculated, in a supercell of 60 atoms whose images lie 10.3 Å apart. There, at one mean-value k-point, away from Γ, VASP relaxed nine defect structures with PBEsol, and then, with r²SCAN, the best at each charge that the defect held. A relaxation stops, often at its first step in the second functional, once it is predicted to gain under 4 meV more in the first or 8 meV in the second, and that gain is counted. One that runs out of steps may have up to 50 meV left. The size correction (after Kumagai and Oba) uses a static permittivity of 53 to 54 by axis.", "Only the nearest neighbours are listed, so longer bonds may be left out.", "The remaining notes are on the crystal's structure and ground state.", "The gap in r²SCAN is typically 20 to 30% too narrow, by our tests."], "caution": "Some of these results are doubtful; see the notes after them.", "values": {"host_band_gap_eV": 4.7, "stable_charges": [1, 0], "further_charges_may_be_stable": true, "transition_levels": [{"charges": "+1/0", "above_valence_band_eV": 4.7, "below_conduction_band_eV": 0.0, "kind": "shallow donor"}]}, "structure": {"cell": {"a": 5.947, "c": 14.564}, "sites": [["Ba", "6a", 0, 0, 0.25], ["Zr", "6b", 0, 0, 0], ["O", "18e", 0.4921, 0, 0.25]], "relaxed_in": "r²SCAN", "starting_structure": "a calculated one from the Open Quantum Materials Database"}, "ground_state": {"method": "r²SCAN", "program": "our DFT code", "energy_above_hull_meV_per_atom": 0, "magnetic_order": "none"}, "notes_on_the_results": {"notes": ["VASP then ran HSE06 on two of the defect's structures and on the perfect cell, with the atoms held. Those are the states that were stable in r²SCAN or might become so, and the hybrid hasn't tested any other charge. The valence-band top is the perfect cell's highest level, moved by r²SCAN's step from its k-point to the true top, and the gap of 4.7 eV is HSE06's by our DFT code.", "As the Fermi level rises through the gap, the defect's charge goes from +1 to 0. (+1/0) is shallow: no deeper state of its electron was found, and a hydrogen-like model with a calculated band mass of 0.67 free-electron masses binds it by under 0.01 eV. No negative state was found to be stable in the gap.", "Counting from the valence-band top, the study from r²SCAN's energies, in the same gap, has (+1/0) shallow, under 0.01 eV from the conduction-band bottom by a hydrogen-like model.", "At a charge of +1, it has 2 Zr at 2.23 Å and 4 Ba at 2.96 to 3.08 Å, where O had 2 Zr at 2.10 Å and 4 Ba at 2.93 to 3.02 Å.", "In HSE06 some of the charge is in a band at a charge of 0, so that state is left out.", "At a charge of −1 the extra electrons spread widely from each of the search's usual starting structures that settled in PBEsol, whose conduction band lies too low. So three distorted starting structures were relaxed again at a k-point where that band lies 0.17 eV higher. None gave a settled structure with those electrons localised in the gap. A DX centre isn't ruled out.", "These further numbers aren't settled. A state at a charge of 0 isn't counted, since some of the charge is in a band. If it is counted, then by HSE06's own states, at +1 and 0, (+1/0) lies 0.25 eV inside the conduction band. The energy of so spread an electron depends on the cell. At its one k-point, the perfect crystal's lowest empty level lies 0.45 eV above the conduction-band bottom, and the electron gains up to 0.15 eV by exchange with itself.", "A shallow level's depth isn't the hybrid's own, since the model takes its mass and permittivity from the study in r²SCAN. HSE06 often makes so wide a gap too narrow, by a few tenths of an eV or, in the widest, by over 2 eV, so levels may lie further from one edge or both than is given, and one just inside the true gap may be missed.", "The remaining notes are on the crystal's structure and ground state.", "The crystal's structure is within 0.1 Å of space group Pm-3m."], "on_the_method": {"known_error": "Twenty donors' levels were 0.13 eV from measured ones on average, but the eight deeper than 0.1 eV were 0.3 off and the worst 1.2."}}, "run_times": {"this_property": ["Our DFT code, r²SCAN single point, 2 runs (10 atoms): 6 s (4×4×4 k-mesh) and 10 s (7×7×7 k-mesh) on 4 vCPUs (AMD EPYC).", "Our DFT code, HSE06 single point (10 atoms, 50 k-points): 11 s on 16 vCPUs (AMD EPYC).", "Our DFT code, r²SCAN single point with band energies (10 atoms, 5×5×5 k-mesh, bands at 4 k-points): 7 s on 4 vCPUs (AMD EPYC).", "Our DFT code, r²SCAN DFPT Γ-point phonons, permittivity and Born charges with their ground state (10 atoms, 4×4×4 k-mesh, further k-points of its own for the field's response): 14 s on 16 vCPUs (AMD EPYC).", "pydefect, finite-size charge corrections, 10 runs: 2 to 3 s each on 4 vCPUs (AMD EPYC), summing to 24 s.", "Its runs, timed or not, include those on the perfect crystal, and the semilocal search for the defect's structures."]}}